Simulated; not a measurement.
{"material": "amorphous Zr₆₂Si₃₈", "nominal_atomic_percent": {"Si": 38.0, "Zr": 62.0}, "how_its_cells_were_made": "The learned potential PET-MAD-S 1.6 cooled 6 melts of about 100 atoms (starting temperature 2500 to 2800 K) at 28 to 31 K/ps, with its pressure corrected to DFT's, to 45% of their starting temperature, and then to 300 K in a few ps. VASP, in r²SCAN at one k-point, without spin, then relaxed each glass's atoms and volume at 0 K. So fast a quench leaves more disorder than a real glass has, and the composition may really crystallise or unmix.", "cell": "Number 3 of 6. One cell's values scatter about the glass's.", "atoms_in_the_cell": {"Si": 38, "Zr": 62}, "structure": {"method": "A learned potential's quench, relaxed in r²SCAN by VASP.", "cubic_cell_side_angstrom": 12.521, "positions_angstrom": {"Si": [[10.69, 5.41, 6.8], [8.45, 11.12, 5.92], [2.4, 4.59, 5.11], [0.94, 1.41, 11.47], [10.26, 4.3, 1.8], [12.14, 0.89, 4.13], [9.39, 9.69, 1.3], [9.95, 12.5, 4.77], [11.9, 4.0, 9.74], [7.9, 7.08, 3.73], [2.72, 2.33, 2.7], [4.91, 5.17, 9.95], [2.34, 2.37, 8.06], [5.74, 8.68, 11.44], [11.44, 7.96, 2.98], [4.32, 3.61, 11.68], [5.91, 1.02, 9.76], [11.78, 9.31, 10.2], [2.01, 7.42, 0.96], [8.9, 10.81, 9.8], [7.09, 1.9, 2.71], [5.97, 11.75, 5.5], [7.51, 1.94, 8.15], [3.88, 7.88, 2.49], [0.69, 6.21, 4.16], [8.78, 0.68, 0.67], [2.93, 9.84, 9.65], [6.71, 5.89, 1.63], [0.15, 5.33, 11.48], [1.03, 10.95, 1.17], [2.1, 10.03, 5.64], [8.7, 4.12, 6.06], [5.38, 11.33, 1.4], [3.53, 12.15, 5.65], [8.72, 6.53, 9.18], [11.97, 11.34, 8.78], [1.69, 6.61, 8.16], [5.4, 7.26, 6.9]], "Zr": [[6.76, 9.1, 5.38], [9.36, 8.44, 11.17], [4.99, 3.42, 4.81], [0.26, 1.06, 1.5], [9.97, 9.42, 7.73], [7.9, 4.33, 3.59], [6.77, 3.42, 10.38], [1.5, 7.68, 10.83], [2.76, 5.36, 2.64], [12.44, 1.5, 8.93], [7.53, 10.83, 12.14], [7.74, 11.64, 2.99], [5.11, 3.6, 1.77], [3.41, 9.58, 0.29], [8.5, 6.84, 6.42], [8.03, 3.55, 0.55], [4.35, 6.33, 0.09], [6.6, 4.78, 7.66], [2.8, 7.36, 5.7], [2.17, 12.06, 7.98], [9.96, 5.34, 11.42], [2.14, 4.51, 9.93], [5.36, 6.3, 4.16], [4.9, 1.46, 7.21], [7.08, 6.36, 11.41], [1.22, 11.26, 10.97], [12.07, 8.82, 0.37], [0.18, 3.55, 3.45], [4.43, 10.01, 7.24], [11.55, 6.68, 9.06], [9.9, 1.84, 2.83], [9.56, 3.72, 8.63], [10.99, 2.54, 12.11], [12.12, 11.33, 6.01], [8.51, 0.95, 10.56], [1.82, 12.01, 3.57], [7.73, 1.47, 5.45], [9.51, 9.18, 4.25], [10.85, 2.44, 5.92], [3.07, 0.3, 0.72], [6.58, 8.67, 1.76], [4.93, 11.24, 10.58], [10.49, 5.66, 4.19], [4.8, 0.73, 3.49], [10.79, 11.64, 11.88], [9.33, 6.84, 1.45], [12.42, 5.92, 1.51], [3.69, 4.67, 7.4], [6.99, 8.68, 8.89], [9.79, 0.19, 7.81], [0.52, 4.38, 7.08], [11.34, 11.09, 2.77], [11.99, 7.79, 5.93], [1.38, 8.89, 3.18], [7.0, 11.68, 8.07], [6.01, 1.14, 0.07], [0.98, 9.18, 8.03], [1.94, 1.91, 5.47], [4.36, 10.21, 3.75], [4.12, 7.52, 9.31], [3.38, 1.52, 10.34], [1.93, 3.5, 0.35]]}}, "density": {"method": "The volume that VASP's r²SCAN gave after the learned potential's quench.", "known_error": "Against 31 measured amorphous metals it was 3% high on average, and its root-mean-square error in a change was 9%.", "g_per_cm3": 5.69}, "resistivity": {"method": "Calculated by the Kubo–Greenwood formula, in r²SCAN without spin, by our plane-wave PAW DFT code, at 500 eV on a shifted 3×3×3 mesh. The formula's delta function is broadened to a half-width of 0.1 eV at 1/e of its height. The conductivity is averaged over the axes. The structure is VASP's relaxed one, with no thermal motion, so the temperature enters only by the Fermi function. Spin–orbit coupling, localisation beyond the cell, and a real sample's impurities, voids and surfaces are left out.", "known_error": "It narrowly missed our bar on 93 measured amorphous metals with under 40% of Mn, Fe and Co. It was about 10% low on average, and the root-mean-square error of the logarithm was 26% (32% among films), against 53% for one constant. By a split made afterwards, the 71 that are based on transition metals give 21% against 28%, with 83% of clearly different pairs in the right order, where our bar is 85%. All ten that measure over 300 µΩ cm came out at 0.4 to 0.7 of that. Only one of the 93 held nitrogen, and none was a boride or phosphide of an early transition metal.", "cautions": ["Some of these results are doubtful; see the notes after them."], "at_300_k_microohm_cm": 248.0, "at_other_broadenings_microohm_cm": {"0.05 eV": 257.0, "0.2 eV": 227.0, "0.4 eV": 206.0}, "notes_on_the_results": {"cautions": ["In this cell, the program found no broadening at which the conductivity is level at 300 K.", "The ten checked alloys that were calculated at over 200 µΩ cm came out at 0.5 to 1.4 of their measured values, and mostly too low."]}}, "density_of_states": {"method": "Our sums over the same levels, in r²SCAN without spin, by our plane-wave PAW DFT code, each broadened by exp(−x²/s²) with s = 0.15 eV, and counting both spins.", "known_error": "It wasn't checked against measurements. A measured Sommerfeld coefficient is larger than the bare one, by the electrons' coupling to vibrations and spins.", "at_the_fermi_level_per_ev_and_atom": 0.61}, "run_times": ["r²SCAN ground state and Kubo–Greenwood sums in our DFT code (100 atoms): 211 s on 16 vCPUs (AMD EPYC)."]}